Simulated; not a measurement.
{"series": "recombinative desorption, as the reaction changes (crystal: InP; face: (111)A-2×2; cover of the other sites: none; site: two bonded surface atoms)", "what_changes": "the reaction", "about": "These values are gathered from the members' own records, and the series may have further members that aren't given here. A pair of members is compared in the methods that have both. The methods disagree on it if two put it in opposite orders, each by more than any stated margin, and it's otherwise too close to tell if one is within that margin. Signs are counted likewise. A percentage is null where the mean size is within the margin. Agreement between methods doesn't show that they're right.", "quantities": [{"quantity": "the barrier from the lowest earlier minimum on the surface to the saddle, in eV", "methods_and_checks": ["Plane-wave PAW DFT on slabs in the DFT code, with no zero-point terms. A learned potential proposed the structures, r²SCAN+rVV10 converged them, and any other method is a single point on those. This sort of step missed our check against measurements. Against 6 measured barriers to the desorption of H₂ from Si, Ge and diamond, and of HCl and HBr from Ge, with zero-point terms added and the lowest of our mechanisms for each, r²SCAN+rVV10 was off by 0.33 eV on average (15% of their mean size), and too high in 4. On the same structures the error was 0.34 eV (15%) in HSE06-D3(BJ), 0.43 eV (19%) in rev-vdW-DF2, 0.49 eV (21%) in RPBE. Of 8 differences over 0.3 eV between those cases, r²SCAN+rVV10 had the right sign in 8, and was off by 0.63 eV (39%) on average. Most of the references rest on desorption peaks with an assumed prefactor, and are uncertain by about 15%. The largest misses, on diamond, are each for one mechanism. RPBE has no dispersion term, so can put a state that dispersion binds, as it does a large adsorbed molecule, far too high. The methods' agreement is therefore also counted without it."], "members": [{"member": "CH₃* + H* → CH₄(g), at two bonded surface atoms (In–CH₃ and P–H)", "note": "Its own record lists a doubt.", "r²SCAN+rVV10": 1.7, "HSE06-D3(BJ)": 1.78, "rev-vdW-DF2": 1.61, "RPBE": 1.73, "ωB97M-V": 1.98}, {"member": "Cl* + H* → HCl(g), at two bonded surface atoms (In–Cl and P–H)", "r²SCAN+rVV10": 1.19, "HSE06-D3(BJ)": 1.26, "rev-vdW-DF2": 1.06, "RPBE": 1.16, "ωB97M-V": 1.46}, {"member": "C₂H₅* + H* → C₂H₆(g), at two bonded surface atoms (In–C₂H₅ and P–H)", "note": "Its own record lists a doubt.", "r²SCAN+rVV10": 1.61, "HSE06-D3(BJ)": 1.71, "rev-vdW-DF2": 1.54, "RPBE": 1.68, "ωB97M-V": 1.9}, {"member": "H* + H* → H₂(g), at two bonded surface atoms (In–H and P–H)", "note": "Its own record lists a doubt.", "r²SCAN+rVV10": 1.58, "HSE06-D3(BJ)": 1.67, "rev-vdW-DF2": 1.48, "RPBE": 1.55, "ωB97M-V": 1.89}], "agreement": {"margin": 0.03, "all methods but RPBE": {"on_each_member's_sign": {"agree": 4, "disagree": 0}, "on_each_pair's_order": {"agree": 5, "disagree": 0, "too_close_to_tell": 1}}, "all methods": {"on_each_member's_sign": {"agree": 4, "disagree": 0}, "on_each_pair's_order": {"agree": 5, "disagree": 0, "too_close_to_tell": 1}}, "HSE06-D3(BJ) against r²SCAN+rVV10": {"on_each_member's_sign": {"agree": 4, "disagree": 0}, "on_each_pair's_order": {"agree": 5, "disagree": 0, "too_close_to_tell": 1}, "mean_difference": 0.085, "mean_absolute_difference_as_percent_of_the_mean_size": 5.6, "mean_absolute_difference_in_changes_between_members_as_percent_of_their_mean_size": 6.4}, "rev-vdW-DF2 against r²SCAN+rVV10": {"on_each_member's_sign": {"agree": 4, "disagree": 0}, "on_each_pair's_order": {"agree": 5, "disagree": 0, "too_close_to_tell": 1}, "mean_difference": -0.0975, "mean_absolute_difference_as_percent_of_the_mean_size": 6.4, "mean_absolute_difference_in_changes_between_members_as_percent_of_their_mean_size": 12.2}, "ωB97M-V against r²SCAN+rVV10": {"on_each_member's_sign": {"agree": 4, "disagree": 0}, "on_each_pair's_order": {"agree": 5, "disagree": 0, "too_close_to_tell": 1}, "mean_difference": 0.287, "mean_absolute_difference_as_percent_of_the_mean_size": 18.9, "mean_absolute_difference_in_changes_between_members_as_percent_of_their_mean_size": 8.3}, "RPBE against r²SCAN+rVV10": {"on_each_member's_sign": {"agree": 4, "disagree": 0}, "on_each_pair's_order": {"agree": 5, "disagree": 0, "too_close_to_tell": 1}, "mean_difference": 0.01, "mean_absolute_difference_as_percent_of_the_mean_size": 2.6, "mean_absolute_difference_in_changes_between_members_as_percent_of_their_mean_size": 23.1}}}, {"quantity": "the largest rise on the whole way from the reactants to the products, any desorption included, in eV", "methods_and_checks": ["Plane-wave PAW DFT on slabs in the DFT code, with no zero-point terms. A learned potential proposed the structures, r²SCAN+rVV10 converged them, and any other method is a single point on those. This sort of step missed our check against measurements. Against 6 measured barriers to the desorption of H₂ from Si, Ge and diamond, and of HCl and HBr from Ge, with zero-point terms added and the lowest of our mechanisms for each, r²SCAN+rVV10 was off by 0.33 eV on average (15% of their mean size), and too high in 4. On the same structures the error was 0.34 eV (15%) in HSE06-D3(BJ), 0.43 eV (19%) in rev-vdW-DF2, 0.49 eV (21%) in RPBE. Of 8 differences over 0.3 eV between those cases, r²SCAN+rVV10 had the right sign in 8, and was off by 0.63 eV (39%) on average. Most of the references rest on desorption peaks with an assumed prefactor, and are uncertain by about 15%. The largest misses, on diamond, are each for one mechanism. RPBE has no dispersion term, so can put a state that dispersion binds, as it does a large adsorbed molecule, far too high. The methods' agreement is therefore also counted without it."], "members": [{"member": "CH₃* + H* → CH₄(g), at two bonded surface atoms (In–CH₃ and P–H)", "note": "Its own record lists a doubt.", "r²SCAN+rVV10": 1.7, "HSE06-D3(BJ)": 1.78, "rev-vdW-DF2": 1.61, "RPBE": 1.73, "ωB97M-V": 1.98}, {"member": "Cl* + H* → HCl(g), at two bonded surface atoms (In–Cl and P–H)", "r²SCAN+rVV10": 1.46, "HSE06-D3(BJ)": 1.48, "rev-vdW-DF2": 1.23, "RPBE": 1.16, "ωB97M-V": 1.47}, {"member": "C₂H₅* + H* → C₂H₆(g), at two bonded surface atoms (In–C₂H₅ and P–H)", "note": "Its own record lists a doubt.", "r²SCAN+rVV10": 1.61, "HSE06-D3(BJ)": 1.71, "rev-vdW-DF2": 1.54, "RPBE": 1.68, "ωB97M-V": 1.9}, {"member": "H* + H* → H₂(g), at two bonded surface atoms (In–H and P–H)", "note": "Its own record lists a doubt.", "r²SCAN+rVV10": 1.58, "HSE06-D3(BJ)": 1.67, "rev-vdW-DF2": 1.48, "RPBE": 1.55, "ωB97M-V": 1.89}], "agreement": {"margin": 0.03, "all methods but RPBE": {"on_each_member's_sign": {"agree": 4, "disagree": 0}, "on_each_pair's_order": {"agree": 5, "disagree": 0, "too_close_to_tell": 1}}, "all methods": {"on_each_member's_sign": {"agree": 4, "disagree": 0}, "on_each_pair's_order": {"agree": 5, "disagree": 0, "too_close_to_tell": 1}}, "HSE06-D3(BJ) against r²SCAN+rVV10": {"on_each_member's_sign": {"agree": 4, "disagree": 0}, "on_each_pair's_order": {"agree": 5, "disagree": 0, "too_close_to_tell": 1}, "mean_difference": 0.0725, "mean_absolute_difference_as_percent_of_the_mean_size": 4.6, "mean_absolute_difference_in_changes_between_members_as_percent_of_their_mean_size": 33.3}, "rev-vdW-DF2 against r²SCAN+rVV10": {"on_each_member's_sign": {"agree": 4, "disagree": 0}, "on_each_pair's_order": {"agree": 5, "disagree": 0, "too_close_to_tell": 1}, "mean_difference": -0.122, "mean_absolute_difference_as_percent_of_the_mean_size": 7.7, "mean_absolute_difference_in_changes_between_members_as_percent_of_their_mean_size": 65.3}, "ωB97M-V against r²SCAN+rVV10": {"on_each_member's_sign": {"agree": 4, "disagree": 0}, "on_each_pair's_order": {"agree": 5, "disagree": 0, "too_close_to_tell": 1}, "mean_difference": 0.222, "mean_absolute_difference_as_percent_of_the_mean_size": 14.0, "mean_absolute_difference_in_changes_between_members_as_percent_of_their_mean_size": 121.3}, "RPBE against r²SCAN+rVV10": {"on_each_member's_sign": {"agree": 4, "disagree": 0}, "on_each_pair's_order": {"agree": 5, "disagree": 0, "too_close_to_tell": 1}, "mean_difference": -0.0575, "mean_absolute_difference_as_percent_of_the_mean_size": 6.8, "mean_absolute_difference_in_changes_between_members_as_percent_of_their_mean_size": 156.0}}}, {"quantity": "the reaction energy, in eV", "methods_and_checks": ["Plane-wave PAW DFT on slabs in the DFT code, with no zero-point terms. A learned potential proposed the structures, r²SCAN+rVV10 converged them, and any other method is a single point on those. This sort of step missed our check against measurements. Against 6 measured barriers to the desorption of H₂ from Si, Ge and diamond, and of HCl and HBr from Ge, with zero-point terms added and the lowest of our mechanisms for each, r²SCAN+rVV10 was off by 0.33 eV on average (15% of their mean size), and too high in 4. On the same structures the error was 0.34 eV (15%) in HSE06-D3(BJ), 0.43 eV (19%) in rev-vdW-DF2, 0.49 eV (21%) in RPBE. Of 8 differences over 0.3 eV between those cases, r²SCAN+rVV10 had the right sign in 8, and was off by 0.63 eV (39%) on average. Most of the references rest on desorption peaks with an assumed prefactor, and are uncertain by about 15%. The largest misses, on diamond, are each for one mechanism. RPBE has no dispersion term, so can put a state that dispersion binds, as it does a large adsorbed molecule, far too high. The methods' agreement is therefore also counted without it."], "members": [{"member": "CH₃* + H* → CH₄(g), at two bonded surface atoms (In–CH₃ and P–H)", "note": "Its own record lists a doubt.", "r²SCAN+rVV10": -0.29, "HSE06-D3(BJ)": -0.25, "rev-vdW-DF2": -0.42, "RPBE": -0.63, "ωB97M-V": -0.25}, {"member": "Cl* + H* → HCl(g), at two bonded surface atoms (In–Cl and P–H)", "r²SCAN+rVV10": 1.46, "HSE06-D3(BJ)": 1.48, "rev-vdW-DF2": 1.23, "RPBE": 1.03, "ωB97M-V": 1.47}, {"member": "C₂H₅* + H* → C₂H₆(g), at two bonded surface atoms (In–C₂H₅ and P–H)", "note": "Its own record lists a doubt.", "r²SCAN+rVV10": -0.28, "HSE06-D3(BJ)": -0.23, "rev-vdW-DF2": -0.4, "RPBE": -0.76, "ωB97M-V": -0.24}, {"member": "H* + H* → H₂(g), at two bonded surface atoms (In–H and P–H)", "note": "Its own record lists a doubt.", "r²SCAN+rVV10": 0.13, "HSE06-D3(BJ)": 0.19, "rev-vdW-DF2": -0.04, "RPBE": -0.12, "ωB97M-V": 0.2}], "agreement": {"margin": 0.03, "all methods but RPBE": {"on_each_member's_sign": {"agree": 3, "disagree": 1}, "on_each_pair's_order": {"agree": 5, "disagree": 0, "too_close_to_tell": 1}}, "all methods": {"on_each_member's_sign": {"agree": 3, "disagree": 1}, "on_each_pair's_order": {"agree": 5, "disagree": 0, "too_close_to_tell": 1}}, "HSE06-D3(BJ) against r²SCAN+rVV10": {"on_each_member's_sign": {"agree": 4, "disagree": 0}, "on_each_pair's_order": {"agree": 5, "disagree": 0, "too_close_to_tell": 1}, "mean_difference": 0.0425, "mean_absolute_difference_as_percent_of_the_mean_size": 7.9, "mean_absolute_difference_in_changes_between_members_as_percent_of_their_mean_size": 2.3}, "rev-vdW-DF2 against r²SCAN+rVV10": {"on_each_member's_sign": {"agree": 3, "disagree": 1}, "on_each_pair's_order": {"agree": 5, "disagree": 0, "too_close_to_tell": 1}, "mean_difference": -0.163, "mean_absolute_difference_as_percent_of_the_mean_size": 30.1, "mean_absolute_difference_in_changes_between_members_as_percent_of_their_mean_size": 6.5}, "ωB97M-V against r²SCAN+rVV10": {"on_each_member's_sign": {"agree": 4, "disagree": 0}, "on_each_pair's_order": {"agree": 5, "disagree": 0, "too_close_to_tell": 1}, "mean_difference": 0.04, "mean_absolute_difference_as_percent_of_the_mean_size": 7.4, "mean_absolute_difference_in_changes_between_members_as_percent_of_their_mean_size": 3.2}, "RPBE against r²SCAN+rVV10": {"on_each_member's_sign": {"agree": 3, "disagree": 1}, "on_each_pair's_order": {"agree": 5, "disagree": 0, "too_close_to_tell": 1}, "mean_difference": -0.375, "mean_absolute_difference_as_percent_of_the_mean_size": 69.4, "mean_absolute_difference_in_changes_between_members_as_percent_of_their_mean_size": 13.8}}}]}